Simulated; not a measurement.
{"formula": "Cs2GeSe4", "space_group": "C2/m", "property": "lattice thermal conductivity", "of": {"temperature_K": 600}, "method": {"name": "the phonons' Boltzmann equation with three-phonon, four-phonon and isotope scattering, and wave-like tunnelling between branches, on forces from r²SCAN+rVV10", "program": "The DFT code, phono3py 4.13 and FourPhonon 1.3, with our own scripts for the force constants", "known_error": "In our tests near 300 K, some in PBEsol, crystals that were too anharmonic for this method or had imaginary modes came out at 0.3 to 4 times the measured value."}, "notes": ["The crystal is taken as perfectly ordered, and any mixing of its elements on one kind of site, as in a solid solution, would usually lower the conductivity, and greatly if their masses differ widely.", "An element's sites are numbered in the order in which the structure lists them.", "Wavevectors q are in the reciprocal axes of the conventional cell.", "The remaining notes are on the crystal's structure and ground state.", "The gap in r²SCAN+rVV10 is typically 20 to 30% too narrow, by our tests."], "caution": "Some of these results are doubtful; see the notes after them.", "values": {"conductivity_W_per_m_K": null}, "structure": {"cell": {"a": 15.293, "b": 7.615, "c": 10.082, "beta": 121.8}, "sites": [["Cs", "4i", 0.0897, 0, 0.3555], ["Cs", "4i", 0.3407, 0, 0.2157], ["Ge", "4i", 0.3415, 0, 0.7966], ["Se", "4i", 0.182, 0, 0.7689], ["Se", "4i", 0.3736, 0, 0.5995], ["Se", "8j", 0.0863, 0.2489, 0.0319]], "relaxed_in": "r²SCAN+rVV10", "starting_structure": "a calculated one from the Materials Project"}, "ground_state": {"method": "r²SCAN+rVV10", "program": "dft", "energy_above_hull_meV_per_atom": 0, "magnetic_order": "none"}, "notes_on_the_results": {"notes": ["The conductivity isn't settled, since in displacements as large as thermal motion's at 600 K the cubic forces are 32.5% of the harmonic ones, and we trust force constants of the lattice at rest only up to 30%. The fitted force constants give no imaginary phonon.", "Its phonons' widths are on average 9.3% of their frequencies, where we trust this perturbation theory only up to 8%. Without four-phonon scattering, whose calculated rates are unsure once they are so high, the mean width would be 5.6%. The solution itself came to 0.30 W/(m K), as a mean over directions. That and the figures below may be far off, and count as no values. In our tests, crystals that were too anharmonic mostly came out at 0.4 to 0.9 times their measured conductivities, but CuI at 4 times. The force constants were fitted to the forces in 100 randomly displaced supercells, with Born charges found by perturbation theory with r²SCAN.", "By direction, the solution came to 0.29 W/(m K) along a, 0.32 along b and 0.26 along c, and its principal values are 0.26, 0.31 and 0.32. The lowest lies 8° from c.", "The heat capacity is 1.15 MJ/(m³ K). In displacements as large as classical thermal motion's, the cubic forces are 33% of the harmonic ones. The strongest bonds set that figure, which says little of a loosely held atom. Over all the modes, most of which carry little heat, the phonons' widths are on average 9.3% of their frequencies, and would be 5.6% without four-phonon scattering. Four-phonon collisions make 18% of the scattering of those that carry the heat.", "Half of the heat is carried by phonons below 20 cm⁻¹, and nine tenths below 48, in a spectrum that reaches 342 and whose widest gap runs from 279 to 329. Half is carried by free paths of over 5.3 nm, in modes that hold 1.0% of the heat capacity. Half is carried by phonons that are faster than 1.3 km/s, and half by those that live longer than 3.2 ps. These medians follow whichever modes still carry the heat, so more scattering can raise them.", "By frequency, in steps of 10 cm⁻¹ from zero, the shares of the heat are 15, 34, 24, 12, 6, 2 and 2%, with 5% above 70. By branch, counted from the lowest at each wavevector, the first 6 carry 30, 26, 22, 5, 3 and 2%, and the other 36 together 12%.", "These are the 8 modes with the largest shares of the heat on this mesh of 630 wavevectors, each with its number of equivalent wavevectors, its frequency, speed and lifetime, and their joint share: branch 3 at q = (1/5, 1/9, −1/7), ×4, 17 cm⁻¹, 2.2 km/s, 10 ps, 2.3%; branch 3 at q = (1/5, 0, −1/7), ×2, 14 cm⁻¹, 2.5 km/s, 13 ps, 2.2%; branch 2 at q = (0, 1/9, 0), ×2, 6 cm⁻¹, 1.2 km/s, 49 ps, 1.8%; branch 3 at q = (0, 1/9, 1/7), ×4, 17 cm⁻¹, 2.2 km/s, 7.6 ps, 1.7%; branch 3 at q = (0, 1/9, 0), ×2, 13 cm⁻¹, 2.7 km/s, 8.8 ps, 1.6%; branch 1 at q = (1/5, 0, −1/7), ×2, 6 cm⁻¹, 1.1 km/s, 51 ps, 1.6%; branch 2 at q = (1/5, 0, 0), ×2, 7 cm⁻¹, 1.4 km/s, 31 ps, 1.5%; branch 3 at q = (1/5, 1/9, 0), ×4, 17 cm⁻¹, 2.4 km/s, 6.0 ps, 1.5%. The modes nearest Γ also stand for the longer waves that the mesh misses, so their shares, and those of the lowest frequencies, depend on the mesh. The four-phonon rates are sampled at random, so the lifetime and share of a mode that is scattered mostly that way can be far off.", "It would be 16% higher without four-phonon scattering, the same with one isotope of each element, and the same by relaxation times, which treat every collision as resisting the flow. Tunnelling between modes gives 39% of it, or 0.11 W/(m K), which is left out of the shares of the heat above. Our own correction for the longest sound waves, which phono3py's mesh samples poorly, gives 7% of the conductivity. In grains of 100 nm, whose walls scatter every phonon, it is 0.28 W/(m K), or 93% as much. That includes 0.11 W/(m K) of tunnelling, which was calculated again with the walls' scattering added to the modes' widths. Of the heat in those grains, tunnelling aside, half is carried below 23 cm⁻¹ and nine tenths below 50, and the lowest three branches carry 76%. With tunnelling, the conductivity within such a grain is 0.27 W/(m K) along a, 0.30 along b and 0.24 along c. Tunnelling isn't calculated again for the mean values without four-phonon scattering and with one isotope of each element, but is held at 0.11 W/(m K).", "By the fitted force constants, the lowest optical mode at Γ is 27 cm⁻¹, moving the atoms mostly along b, with 61% of its kinetic energy on Se (30% on Se3 and 20% on Se2), 23% on Cs (21% on Cs1) and 16% on Ge; and the lowest mode of the waves that double the cell, at q = (0, 0, 1/2), is 15 cm⁻¹, moving the atoms mostly along b, with 50% of its kinetic energy on Se (27% on Se3 and 13% on Se1), 38% on Cs (23% on Cs2 and 15% on Cs1) and 12% on Ge. Under 40 cm⁻¹ the fit can be off by tens of cm⁻¹, and can hide a weak instability. A mode can be low because its atoms are heavy, so these shares needn't show which atom is held most loosely.", "At 600 K its phonons are strongly damped. Heat then also shifts their frequencies, which is left out, and can change the value by a third or more.", "A separate calculation of its harmonic spectrum, by frozen waves, found no imaginary mode at its own wavevectors.", "The remaining notes are on the crystal's structure and ground state.", "Learned potentials relaxed some other structures of this formula and put them higher, and DFT didn't calculate them, so one may still be lower."]}, "run_times": {"this_property": ["Drawing of randomly displaced supercells: 2 s on 4 vCPUs (Intel Xeon).", "r²SCAN+rVV10 single point, 104 runs: from 11 s (42 atoms, 6 k-points) to 50 s (70 atoms, 9 k-points) on 16 vCPUs, summing to 39 min.", "r²SCAN DFPT permittivity and Born charges with their ground state (14 atoms, 36 k-points, further k-points of its own for the field's response): 75 s on 16 vCPUs (AMD EPYC).", "phono3py and FourPhonon, phonon Boltzmann transport with three-phonon scattering and randomly sampled four-phonon processes, after a fit of force constants to given forces (14 atoms, 630 three-phonon q-points): 5.1 min on 16 vCPUs (Intel Xeon).", "Together these used 12 vCPU-hours."]}}